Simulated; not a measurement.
{"formula": "KAgCO3", "space_group": "Pcca", "property": "effective masses", "method": {"name": "r²SCAN without spin–orbit coupling or phonons, as the bare bands' conductivity masses, averaged over each edge's carriers at 300 K", "program": "The DFT code and BoltzTraP2 26.3.1", "known_error": "We have no test on bands as narrow as its holes', whose masses depend strongly on the functional, and whose real carriers often hop as small polarons, while in our tests the electrons' masses of 12 semiconductors were 8% off HSE06's."}, "notes": ["A carrier's mass is the harmonic mean over directions.", "The distance to the next band is the least at one k-point, among the states within 0.1 eV of the edge.", "Coordinates of k are in the reciprocal axes of the conventional cell.", "The remaining notes are on the crystal's structure and ground state.", "r²SCAN puts Cu's and Ag's filled d levels too high, so such a compound's gap is typically 0.8 to 1.5 eV too narrow, and can close."], "structure": {"cell": {"a": 5.687, "b": 10.29, "c": 5.882}, "sites": [["K", "4c", 0, 0.3615, 0.25], ["Ag", "4d", 0.25, 0, 0.1351], ["C", "4c", 0, 0.7453, 0.25], ["O", "4c", 0, 0.6216, 0.25], ["O", "8f", 0.1429, 0.1944, 0.6149]], "relaxed_in": "r²SCAN", "starting_structure": "a calculated one from the Materials Cloud three-dimensional crystals database, as copied in the data set Massive Atomic Diversity"}, "values": {"electron_mass_mₑ": 2.5, "electron_masses_by_direction_mₑ": {"along b": 1.7, "along c": 2.6, "along a": 4.2}, "electron_density_of_states_mass_mₑ": 2.3, "effective_density_of_conduction_states_at_300_K_per_cm3": 8.6e+19, "conduction_bottom_at": "Γ", "distance_to_the_next_conduction_band_eV": 0.47, "hole_mass_mₑ": 4.4, "hole_masses_by_direction_mₑ": {"along c": 3.1, "along b": 4.2, "along a": 7.9}, "hole_density_of_states_mass_mₑ": 7.4, "effective_density_of_valence_states_at_300_K_per_cm3": 5.1e+20, "valence_top_at": "near k = (0.03, 0.5, 0.1)", "distance_to_the_next_valence_band_eV": 0.0}, "ground_state": {"method": "r²SCAN", "program": "dft", "energy_above_hull_meV_per_atom": 0, "magnetic_order": "none"}, "run_times": {"this_property": ["r²SCAN single point with band energies, 6 runs (24 atoms, 36 k-points): from 9 s (bands at 29 k-points) to 41 s (bands at 320 k-points) on 16 vCPUs (AMD EPYC), summing to 2.3 min.", "r²SCAN single point with band energies (24 atoms, 36 k-points, bands at 1 k-point): 17 s on 4 vCPUs (AMD EPYC).", "BoltzTraP2, band interpolation and Boltzmann transport (24 atoms, 5 bands, 489 irreducible k-points): 16 s on 4 vCPUs (AMD EPYC).", "Together these used 39 vCPU-minutes."]}}